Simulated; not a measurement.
{"formula": "CdZnS2", "space_group": "P3m1", "property": "refractive index and optical absorption", "method": {"name": "r²SCAN by independent particles, moved to HSE06's gap, without excitons, local fields, phonons or spin–orbit coupling", "program": "dft", "known_error": "In our tests on 54 crystals with direct gaps over 1.2 eV, it missed the refractive index measured below the gap by 3% on average, while Abbe numbers were about a quarter too high, and absorption near the edge was often only half the measured."}, "notes": ["The onsets share the error of HSE06's gap. In our tests on 150 semiconductors to which it gave 1 to 4 eV, HSE06 missed the measured gap by 0.3 eV on average, and was up to about 1 eV too narrow in ionic ones.", "The remaining notes are on the crystal's structure and ground state.", "The gap in r²SCAN is typically 20 to 30% too narrow, by our tests."], "structure": {"cell": {"a": 3.965, "c": 6.576}, "sites": [["Cd", "1a", 0, 0, 0], ["Zn", "1b", "1/3", "2/3", 0.4932], ["S", "1a", 0, 0, 0.3852], ["S", "1b", "1/3", "2/3", 0.8468]], "relaxed_in": "r²SCAN", "starting_structure": "a calculated one from the Materials Project"}, "values": {"refractive_index_at_long_wavelengths": 2.29, "electronic_permittivity": 5.23, "refractive_index_at_589_nm": 2.42, "refractive_index_at_589_nm_by_polarisation": {"across c": 2.4, "along c": 2.45}, "birefringence_at_long_wavelengths": 0.046, "birefringence_at_589_nm": 0.049, "abbe_number": null, "onset_of_direct_absorption_at_1_per_μm_eV": 2.54, "onset_above_band_gap_eV": 0.05, "onset_of_direct_absorption_at_10_per_μm_eV": 4.0, "direct_absorption_at_589_nm_per_μm": 0, "efficiency_of_an_ideal_solar_cell_0.5_μm_thick_by_direct_absorption_percent": 11.2}, "ground_state": {"method": "r²SCAN", "program": "dft", "energy_above_hull_meV_per_atom": 36, "magnetic_order": "none"}, "notes_on_the_results": {"notes": ["Every transition is moved up by 0.61 eV, which makes the least direct gap 2.49 eV, as in HSE06. That is also its band gap.", "The transition across r²SCAN's least direct gap, at Γ, is allowed: its Kane energy 2|p|²/m is 4.71 eV, as a mean over polarisations (7.1 across c and 0.00 along c). That is summed over the 2 transitions within about 0.03 eV of the lowest.", "Some polarisation reaches 1 per μm at 2.51 eV, and at 2.74 eV all of them do, a spread of 0.23 eV. By axis, it is first reached at 2.51 eV across c and 2.74 eV along c.", "Up to 9 eV, the mean ε₂, smoothed by 0.1 eV, has peaks of 7.9 at 6.0 eV and 9.2 at 7.0 eV.", "The mean index rises by 0.1592 from 656 to 486 nm, for an Abbe number of 8.9, which doesn't count, since the crystal absorbs at or near those wavelengths.", "Sunlight (AM1.5G) offers 6.3 mA/cm² above the band gap of 2.49 eV, of which a film 500 nm thick on a mirror, with no reflection at its front, absorbs 5.6. With only the radiative loss of a perfect absorber with that gap, a film's efficiency would be 11.2%.", "The remaining notes are on the crystal's structure and ground state.", "Another structure of this formula, one built by analogy in space group I-42d, lies 28 meV per atom below the crystal."]}, "run_times": {"this_property": ["HSE06 single point (4 atoms, 144 k-points): 6 s on 16 vCPUs (AMD EPYC).", "r²SCAN single point with independent-particle optics (4 atoms, 240 k-points, 40 bands, k·p interpolation between the k-points): 21 s on 4 vCPUs (AMD EPYC).", "r²SCAN single point with independent-particle optics (4 atoms, 240 k-points, 1 k-point for the optics, 8 empty bands): 8 s on 4 vCPUs (AMD EPYC).", "Together these used 3.5 vCPU-minutes."]}}